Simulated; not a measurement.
{"material": "amorphous Al₂O₃", "defect": "Mg in place of Al", "method": "These results are calculated by density functional theory, in the hybrid HSE06 unless a key names another functional. The film is modelled by 6 periodic cells, with no surface, which were chosen from 8 for a low energy and a wide gap. First the learned potential PET-MAD-S 1.6 quenched them from the melt at about 60 K/ps, with springs to keep hot anions from pairing. r²SCAN then aged each by keeping whichever of over 100 local disturbances lowered it, and r²SCAN+rVV10 relaxed it to zero stress. Plain r²SCAN then relaxed its atoms once more. Each site is a random Al atom of a cell. The film only relaxes about the defect, and isn't melted or annealed with it, so an impurity that was there during growth may be bonded otherwise. Our plane-wave PAW DFT code relaxed each charge at fixed volume and spin, first in r²SCAN (500 eV) from distorted starts and from the neighbouring charges' structures, and then in HSE06 (450 eV) from the best of those, at the k-point (¼, ¼, ¼), with Γ too for the band edges. Spin–orbit coupling and zero-point motion are left out. Charged cells have Kumagai and Oba's correction, and vertical levels that of Gake et al., both in our own code, with the film's dielectric constants from perturbation theory in r²SCAN, at Γ in one to three of its cells.", "known_error": "In our tests, mostly on vacancies, H and main-group guests in oxides and nitrides, a site's thermodynamic level in HSE06 moved by 0.05 eV in VASP at the same structures (root mean square), by 0.2 in a cell four times as large, and by 0.2 with 60% more starts, which moved a mean of six sites by 0.1. Most hardly moved, and a few by 1 eV or more. Those starts moved HSE06's vertical levels by 0.4 eV, and formation energies in both HSE06 and r²SCAN by 0.2, apart from two sites in Si₃N₄. Where we compared them, HSE06's gaps of such cells lay from about 1.5 eV under measured ones (SiO₂ and AlN) to about 1 over (Nb₂O₅), so whether a level near an edge is in a real film's gap isn't settled.", "check_against_measurements": "In HSE06, eleven vertical levels in amorphous oxides were 0.9 eV from measured absorption, photoemission and detrapping energies (root mean square), which misses our bar of 0.6, though an absorption also has the attraction that these leave out. The error in a change was 1.2 eV, against 2.1 for predicting none. HSE06's thermodynamic levels in two silicate glasses failed against redox potentials in melts: under 80% of pairs were in order, and changes were worse than predicting none. A melt compensates each charge and these cells don't, and the errors follow the defect's charge, by about 1 eV for each unit.", "definitions": "A level is the Fermi level at which two relaxed charges are equal in energy, whatever barrier lies between them. A vertical level keeps the atoms of its first charge, and has no attraction between electron and hole. Each method's edges are its own highest filled and lowest empty levels of the same cell with nothing added. They can be tail states, and they and the film's own traps can lie on the miscoordinated atoms that a fast quench leaves. U is the level at which a charge gains an electron less that at which it loses one. It is given only at sites where every carrier is on or beside the defect, and the spin on the Mg changes in both steps with no bond between anions made or broken, so its mean needn't be the difference of the mean levels. A carrier counts as spread if under about half of it lies in a sphere of 15 atoms' volume. So small a cell can't hold a shallow, hydrogen-like state. A state with no unpaired electron is spin-restricted. Each method has its own state of each charge, which is the lowest that it found, except that one with a spread carrier has to be 0.7 eV lower to count, and one with a carrier trapped elsewhere 0.5 eV. Charges that weren't tried can be lower, as the film itself can trap further carriers. A bond is any contact within 0.45 Å of the covalent radii's sum that no third atom bridges at over 80°. Formation energies have the Fermi level at the method's own valence edge, and exchange atoms with hcp Mg and fcc Al. They leave out what the glass itself gained, where undoing the defect shows a gain. If the Mg held all the change, its formal valence would be the charge plus 3.", "charges_tried": ["0", "−1"], "sites": 6, "levels": [{"charges": "0/−1", "above_valence_edge_in_hse06_ev": {"mean": 0.91, "standard_deviation": 0.27, "sites": 6}, "below_conduction_edge_in_hse06_ev": {"mean": 4.55, "standard_deviation": 0.24, "sites": 6}, "above_valence_edge_by_site_in_hse06_ev": [0.96, 1.44, 0.76, 0.76, 0.83, 0.73], "above_valence_edge_where_all_carriers_are_on_or_beside_the_defect_in_hse06_ev": {"mean": 0.83, "standard_deviation": 0.12, "sites": 3}, "above_valence_edge_in_r2scan_ev": {"mean": 0.24, "standard_deviation": 0.25, "sites": 6}, "notes_on_hse06": ["At 3 of the 6 sites the spin changes on the atoms beside the Mg, and hardly on the Mg itself.", "At 3 of the 6 sites a carrier lies mainly on the film's atoms beyond the defect's first neighbours at charge 0, in a trap that the film has anyway or that the defect made."]}], "vertical_levels": [{"from_charge": "0", "to_charge": "−1", "above_valence_edge_in_hse06_ev": {"mean": 2.73, "standard_deviation": 0.4, "sites": 3}, "below_conduction_edge_in_hse06_ev": {"mean": 2.81, "standard_deviation": 0.36, "sites": 3}, "above_valence_edge_by_site_in_hse06_ev": [3.11, null, 2.31, 2.78, null, null], "notes_on_hse06": ["At 3 of the 6 sites there is no value, as a carrier lay away from the defect, the orbital nearest the gap wasn't the defect's, the changed state wasn't found on it, or a calculation failed. The mean leaves such sites out."]}], "states_in_hse06": [{"charge": "0", "sites_by_where_its_carriers_lie": {"on or beside the defect": 3, "some trapped elsewhere in the film": 3}, "sites_where_it_is_the_lowest_of_the_charges_tried_somewhere_in_the_gap": 6, "sites_by_unpaired_electrons": {"1": 6}, "sites_by_element_with_most_spin": {"O": 6}, "the_guests_spin_and_bonds_are_of": "the 3 of these sites with no carrier elsewhere", "spin_on_the_added_Mg_where_the_state_has_unpaired_electrons": {"mean": 0.0, "standard_deviation": 0.0, "sites": 3}, "bonds_of_the_added_Mg": {"O": {"mean_number": 5.0, "mean_length_angstrom": 2.03}}, "formation_energy_in_r2scan_ev": {"mean": 3.22, "standard_deviation": 0.49, "sites": 6}}, {"charge": "−1", "sites_where_it_is_the_lowest_of_the_charges_tried_somewhere_in_the_gap": 6, "sites_by_unpaired_electrons": {"0": 6}, "bonds_of_the_added_Mg": {"O": {"mean_number": 4.7, "mean_length_angstrom": 2.0}}, "formation_energy_in_r2scan_ev": {"mean": 3.45, "standard_deviation": 0.41, "sites": 6}}], "film": {"cells": 6, "atoms_in_a_cell": {"Al": 44, "O": 66}, "atoms_of_all_its_cells_by_number_of_bonds_in_r2scan": {"Al": {"4": 123, "5": 122, "6": 19}, "O": {"2": 13, "3": 342, "4": 41}}, "density_in_r2scan_rvv10_g_per_cm3": 3.18, "static_dielectric_constant_in_r2scan": 7.95, "electronic_dielectric_constant_in_r2scan": 2.79, "gap_in_hse06_ev": 5.46, "gap_in_r2scan_ev": 4.36, "cells_found_to_trap_one_hole_stably_with_nothing_added_in_hse06": "6 of 6", "level_of_that_hole_above_valence_edge_in_hse06_ev": {"mean": 0.62, "standard_deviation": 0.25, "sites": 6}, "cells_found_to_trap_one_electron_stably_with_nothing_added_in_hse06": "0 of 6"}, "run_times": ["a batch of r²SCAN relaxations in our DFT code, 48 runs (110 atoms): 11 to 544 s each on 16 vCPUs (AMD EPYC).", "a batch of r²SCAN single points in our DFT code, 6 runs (110 atoms): 9 to 12 s each on 16 vCPUs (AMD EPYC).", "a batch of HSE06 relaxations in our DFT code, 26 runs (110 atoms): 40 to 1,241 s each on 16 vCPUs (AMD EPYC, Intel Xeon).", "a batch of HSE06 single points in our DFT code, 9 runs (110 atoms): 19 to 84 s each on 16 vCPUs (AMD EPYC)."]}